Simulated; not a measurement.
{"formula": "BaCa(BO3)F", "space_group": "Cm", "property": "effective masses", "method": {"name": "r²SCAN without spin–orbit coupling or phonons, as the bare bands' conductivity masses, averaged over each edge's carriers at 300 K", "program": "The DFT code and BoltzTraP2 26.3.1", "known_error": "We have no test on bands as narrow as its holes', whose masses depend strongly on the functional, and whose real carriers often hop as small polarons, while in our tests the electrons' masses of 12 semiconductors were 8% off HSE06's."}, "notes": ["A carrier's mass is the harmonic mean over directions.", "The distance to the next band is the least at one k-point, among the states within 0.1 eV of the edge.", "Coordinates of k are in the reciprocal axes of the conventional cell.", "The remaining notes are on the crystal's structure and ground state.", "The gap in r²SCAN is typically 20 to 30% too narrow, by our tests."], "structure": {"cell": {"a": 8.765, "b": 15.895, "c": 4.416, "beta": 90.7}, "sites": [["Ba", "2a", 0, 0, 0], ["Ba", "4b", 0.0787, 0.3493, 0.9376], ["Ca", "2a", 0.3355, 0, 0.4915], ["Ca", "4b", 0.4087, 0.3056, 0.438], ["B", "2a", 0.7094, 0, 0.4642], ["B", "4b", 0.2192, 0.1629, 0.4529], ["O", "2a", 0.5911, 0, 0.6681], ["O", "4b", 0.1203, 0.0951, 0.4675], ["O", "4b", 0.1611, 0.244, 0.4469], ["O", "4b", 0.2696, 0.4252, 0.3634], ["O", "4b", 0.3756, 0.1508, 0.445], ["F", "2a", 0.3102, 0, 0.9904], ["F", "4b", 0.4001, 0.3069, 0.9365]], "relaxed_in": "r²SCAN", "starting_structure": "a calculated one from the Alexandria database"}, "values": {"electron_mass_mₑ": 0.58, "electron_masses_by_direction_mₑ": {"at 13° from the normal to the ab plane": 0.52, "along b": 0.59, "at 13° from a": 0.62}, "electron_density_of_states_mass_mₑ": 0.57, "effective_density_of_conduction_states_at_300_K_per_cm3": 1.1e+19, "conduction_bottom_at": "Γ", "distance_to_the_next_conduction_band_eV": 0.82, "hole_mass_mₑ": 4.0, "hole_masses_by_direction_mₑ": {"along b": 2.6, "at 4° from a": 3.2, "at 4° from the normal to the ab plane": 19}, "hole_density_of_states_mass_mₑ": 4.2, "effective_density_of_valence_states_at_300_K_per_cm3": 2.2e+20, "valence_top_at": "zone-boundary point k = (0, 0, 0.5)", "distance_to_the_next_valence_band_eV": 0.48}, "ground_state": {"method": "r²SCAN", "program": "dft", "energy_above_hull_meV_per_atom": 7, "magnetic_order": "none"}, "run_times": {"this_property": ["r²SCAN single point with band energies, 5 runs (21 atoms, 32 k-points): from 16 s (bands at 54 k-points) to 56 s (bands at 289 k-points) on 16 vCPUs (AMD EPYC), summing to 3.4 min.", "BoltzTraP2, band interpolation and Boltzmann transport (21 atoms, 2 bands, 473 irreducible k-points): 4 s on 4 vCPUs (AMD EPYC).", "Together these used 55 vCPU-minutes."]}}